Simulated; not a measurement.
{"formula": "GdHoCu2O2S2", "space_group": "P4mm", "property": "band gap", "method": {"name": "HSE06, without phonons or spin–orbit coupling", "program": "our DFT code", "known_error": "In our tests on 80 compounds of Cu or Ag, HSE06 missed the measured gap by 0.35 eV on average, and was usually too narrow."}, "notes": ["Whether the gap is direct is judged in the zone of the magnetic cell, which is twice as large as the crystal's primitive cell and folds its bands.", "Real 4f levels can lie within the gap, and absorb light below it.", "HSE06 with spin–orbit coupling isn't set up here for magnets.", "The remaining notes are on the crystal's structure and ground state.", "Ho is calculated as trivalent, with its 4f electrons held in the core, so their moment and levels are left out. Its PAW file is pslibrary's, regenerated with an added f projector that was set by agreement with VASP.", "r²SCAN can choose the wrong magnetic order, or give one to a crystal that really has none."], "values": {"band_gap_eV": 2.7, "gap_type": "direct", "least_direct_gap_eV": 2.7, "band_gap_with_spin_orbit_eV": null}, "structure": {"cell": {"a": 3.813, "c": 8.349}, "sites": [["Gd", "1a", 0, 0, 0], ["Ho", "1b", 0.5, 0.5, 0.277], ["Cu", "2c", 0.5, 0, 0.6379], ["O", "2c", 0.5, 0, 0.1442], ["S", "1a", 0, 0, 0.4665], ["S", "1b", 0.5, 0.5, 0.813]], "relaxed_in": "r²SCAN", "starting_structure": "a calculated one from the Open Quantum Materials Database"}, "ground_state": {"method": "r²SCAN", "program": "our DFT code", "energy_above_hull_meV_per_atom": 28, "band_gap_eV": 1.93, "magnetic_order_without_the_4f_moments_of_Ho": "antiferromagnetic"}, "run_times": {"this_property": ["Our DFT code, HSE06 single point with band energies (16 atoms, 32 k-points, bands at 1 k-point, spin-polarised): 2.3 min on 16 vCPUs (Intel Xeon)."]}}